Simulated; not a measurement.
{"formula": "Ta2O5", "space_group": "C2/c", "property": "point defect", "of": {"defect": "interstitial Pt"}, "method": {"name": "HSE06 supercell at one k-point, with the atoms relaxed from where r²SCAN left them after a search in PBEsol, and corrected for its size, with r²SCAN's changes of energy in a larger supercell of 168 atoms", "program": "VASP 6.6.1, with our DFT code for the band gap and the permittivities, and pydefect 0.10.1 for the correction", "known_error": "Twelve levels of V to Ni in five semiconductors, none an oxide or halide, lay 0.2 eV too near the valence band on average and up to 0.75; those tests had no larger supercell, no relaxation in the hybrid and no 4d or 5d guest. This method failed a later check on impurities of many sorts, though it would have passed without the cases in Ge. It missed 11 of 52 measured levels, and we allowed at most a fifth. With each missed one put at a band edge, it was off by 17% of the gap on average, and a guess of mid-gap by 24%. That leaves out 54 more, which it hadn't settled or hadn't been run for. Of the 33 in hosts other than Ge it missed 2, and was off by 9%, against that guess's 24%."}, "notes": ["Charges from +5 to 0 were calculated, in a supercell of 70 atoms whose images lie 9.7 Å apart. There, at one mean-value k-point, away from Γ, VASP relaxed 31 defect structures with PBEsol, and then, with r²SCAN, the best at each charge that the defect held. A relaxation stops, often at its first step in the second functional, once it is predicted to gain under 4 meV more in the first or 8 meV in the second, and that gain is counted. One that runs out of steps may have up to 50 meV left. The size correction (after Kumagai and Oba) uses a static permittivity of 20 to 47 by axis.", "Each charge's spin was chosen at a k-point that splits degenerate levels, and in PBEsol unless another came close there, so a higher one may be the true one. Only its likeliest places were calculated, so a lower one may have been missed. Only the nearest neighbours are listed, so longer bonds may be left out.", "Spin–orbit coupling is left out, though it is strong in the 5d shell of Pt, so any level or spin that involves that shell is less sure.", "The remaining notes are on the crystal's structure and ground state.", "In a wide-gap oxide of Ti, V, Nb, Ta, Mo or W, the gap in r²SCAN is typically 0 to 15% below the measured edge of absorption, by our tests."], "caution": "Some of these results are doubtful; see the notes after them.", "structure": {"cell": {"a": 12.82, "b": 4.867, "c": 5.534, "beta": 103.83}, "sites": [["Ta", "8f", 0.1403, 0.2463, 0.2653], ["O", "4e", 0, 0.1032, 0.25], ["O", "8f", 0.1103, 0.4452, 0.975], ["O", "8f", 0.2049, 0.0707, 0.6276]], "relaxed_in": "r²SCAN", "starting_structure": "a calculated one from the Open Quantum Materials Database"}, "values": {"host_band_gap_eV": 4.7, "stable_charges": [5, 4, 2, 0], "further_charges_may_be_stable": true, "transition_levels": [{"charges": "+5/+4", "above_valence_band_eV": 0.11, "below_conduction_band_eV": 4.59}, {"charges": "+4/+2", "above_valence_band_eV": 2.45, "below_conduction_band_eV": 2.25}, {"charges": "+2/0", "above_valence_band_eV": 2.86, "below_conduction_band_eV": 1.84}]}, "ground_state": {"method": "r²SCAN", "program": "our DFT code", "energy_above_hull_meV_per_atom": 0, "magnetic_order": "none"}, "notes_on_the_results": {"notes": ["VASP then relaxed the perfect cell and six of the defect's structures in HSE06, on the same lattice. The perfect cell's atoms moved by up to 0.04 Å, which gained 0.08 eV, and the defect's structures were given the same moves beforehand. The valence-band top is the perfect cell's highest level, moved by r²SCAN's step from its k-point to the true top. The gap of 4.70 eV is HSE06's by our DFT code on r²SCAN's structure, plus the 0.01 eV by which relaxing widened it at the cell's k-point. These values leave out spin–orbit coupling, which narrows the ground state's gap by 0.04 eV.", "With r²SCAN, VASP also relaxed the states that are stable or nearly so in a larger supercell, of 168 atoms whose images lie 12.8 Å apart, and corrected them likewise. That changed their energies by +0.41 eV at +5, +0.21 eV at +4, +0.07 eV at +3, −0.03 eV at +2, −0.02 eV at +1 and +0.01 eV at 0. HSE06 wasn't run in that cell, and its energies at those charges are given the same changes. A still larger cell might move a level by up to as much again, either way.", "As the Fermi level rises through the gap, the defect's charge goes from +5 to +4, then +2, then 0. (+5/+4) lies 0.11 eV above the valence-band top and 4.59 eV below the conduction-band bottom. (+4/+2) lies 2.45 eV above the valence-band top and 2.25 eV below the conduction-band bottom. It takes more than one electron at once (negative U), and there the charge +3 lies 0.17 eV higher. (+2/0) lies 2.86 eV above the valence-band top and 1.84 eV below the conduction-band bottom. It takes more than one electron at once (negative U), and there the charge +1 lies 0.46 eV higher. No negative state was found to be stable in the gap.", "Counting from the valence-band top, the study from r²SCAN's energies, in HSE06's gap of 4.69 eV on r²SCAN's structure, has (+5/+4) at 0.40 eV; (+4/+2) at 2.46 eV; (+2/0) at 2.76 eV.", "At a charge of +4, it has 6 O at 1.96 to 2.02 Å. At a charge of +5, with one unpaired electron and 75% of the atoms' spin on one O and one Pt, it has 6 O at 1.90 to 2.00 Å. At a charge of +2, it has 4 O at 1.98 to 2.05 Å. At a charge of 0, it has 2 O at 1.96 to 1.99 Å.", "The defect's own relaxation in HSE06 gained 0.10 eV at +5, 0.05 eV at +4, 0.04 eV at +3, 0.04 eV at +2, 0.04 eV at +1 and 0.04 eV at 0.", "The following capture's numbers are only for information, and aren't settled, since one of its two states isn't counted as stable. At a charge of 0 the defect can capture a hole from the valence-band top, which frees 2.40 eV. The atoms then move, by 3.6 amu^½ Å in mass-weighted distance, and give 1.02 eV to phonons, so the emission peaks at 1.39 eV. Of that relaxation, 0.35 eV is the correction for the cell's size, mostly for the ions' polarisation beyond it. The motion and its forces are only those within the cell. By the forces that set off that motion, the phonons' mean energy is 49 meV, and so the Huang–Rhys factor is 21. That makes the band 0.52 eV wide at half its height in the cold, and 0.61 eV at 300 K. The two states' parabolas cross 0.47 eV up, which is the classical barrier to capture without light. Any error in HSE06's gap passes into these energies. This capture is at the level (+1/0), 2.40 eV above the valence-band top and 2.30 eV below the conduction-band bottom. That isn't among the levels above, since the state at a charge of +1 misses being stable by 0.46 eV where it comes nearest. In that state, with one unpaired electron and 70% of the atoms' spin on one Pt, it has 3 O at 1.98 to 2.37 Å.", "Where Pt has a partly filled d or f shell, its levels are less sure, since its starting structures and spins come from semilocal functionals, and a hybrid too can misplace such a shell. No run was made at a negative charge, since the search stops where PBEsol shows no level of the defect's own for more electrons, so such a state isn't ruled out. That near the valence-band top, and at so high a charge, (+5/+4) may not lie in the gap at all, given the error of the correction for the cell's size. At a charge of +5 the correction for the cell's size is 2.6 eV. It takes the charge as a point, and hasn't been tested here at so high a charge, so what rests on that state is less sure than usual.", "In the study in r²SCAN, the last hole at a charge of +5 is bound hardly more deeply, if at all, than one that traps itself in the perfect crystal, which gains 0.51 eV with its self-interaction avoided. So it may belong or pass to the host, and that charge may not be stable. In such a compound of Ta, HSE06's gap may be too wide as well as too narrow, and the levels' depths err with it.", "The functionals r²SCAN, HSE06 and DD-RSH-CAM agree that this defect can turn positive (a donor level), and that it is stable at a charge of +5, +4, +2 and 0. A level counts here however deep it is, and needn't dope the crystal. Further charges may be stable in each. Of the levels that can be compared, (+5/+4) differs most: r²SCAN, HSE06 and DD-RSH-CAM put it 9%, 2% and 15% of the way up their gaps, and differ by 13% of the gap. These results aren't independent: each hybrid starts from r²SCAN's structures and spins and tries no other charge, and r²SCAN takes HSE06's band edges.", "Across a series of dopants between the atoms in this crystal, r²SCAN, HSE06 and DD-RSH-CAM mostly agree on the trend of the levels that all three give as values. Among 7 dopants, 13 pairs of those levels have the same charges and lie at least 5% of the gap apart in some functional, and all three put 11 of these pairs in the same order. That leaves out any level that one of them doesn't settle, on which they may agree less. On whether a dopant can turn positive, negative, both or neither anywhere in the gap, they agree for 6 of the 6 whose stable charges all three give."]}, "run_times": {"this_property": ["Our DFT code, r²SCAN single point (14 atoms, 60 k-points): 4 s on 4 vCPUs (AMD EPYC).", "Our DFT code, HSE06 single point with band energies (14 atoms, 36 k-points, bands at 7 k-points): 61 s on 16 vCPUs (AMD EPYC).", "Our DFT code, r²SCAN single point with band energies (14 atoms, 120 k-points, bands at 4 k-points): 8 s on 4 vCPUs (AMD EPYC).", "Our DFT code, r²SCAN DFPT Γ-point phonons, permittivity and Born charges with their ground state (14 atoms, 60 k-points, further k-points of its own for the field's response): 23 s on 16 vCPUs (AMD EPYC).", "pydefect, finite-size charge corrections, 40 runs: 2 to 4 s each on 4 vCPUs (AMD EPYC), summing to 93 s.", "Its runs, timed or not, include those on the perfect crystal, and the semilocal search for the defect's structures."]}}